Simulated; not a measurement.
{"series": "Core levels of the products of the adsorption of the hydrogen halides on bare AlN(10-10)", "what_changes": "the halogen", "about": "These values are gathered from the members' own records, and the series may have further members that aren't given here. A pair of members is compared in the methods that have both. The methods disagree on it if two put it in opposite orders, each by more than any stated margin, and it's otherwise too close to tell if one is within that margin. Signs are counted likewise. A percentage is null where the mean size is within the margin. Agreement between methods doesn't show that they're right.", "quantities": [{"quantity": "shift of the named atom's line from the free molecule's, in eV", "methods_and_checks": ["Plane-wave PAW DFT in VASP 6.6.1, as the difference of total energies with and without a core hole, corrected on a surface for the hole's periodic images. Each functional takes the same structure, which r²SCAN+rVV10 in our DFT code relaxed, mostly from a learned potential's proposal. Each element's binding energies are tied to one measured line, so the functionals' agreement on their size shows little, and it's their changes between members that test them. The runs have a frozen core, and on our test molecules r²SCAN's 2p shifts of Al, Si, P and S were on average 6 to 7% larger than all-electron PySCF's, by up to 0.6 eV, and some metals' were off by as large a share or more. A small shift whose initial- and final-state parts nearly cancel can be off by a larger one. A member with unlike atoms of an element gives the sort that its note names. Unless the quantity names an element, that atom can be of another element from one member to the next, as the one that binds comes first. Outside metals each face has its own zero, its vacuum level, so a change of binding energy between faces includes that of their potentials, and spectra wouldn't show it as it stands. Members can differ in their site and coverage, and their own records have the known errors."], "members": [{"member": "HF", "note": "1s of F, bonded to Al of the surface; counted from free HF's F bonded to H; its sort is unchecked against measurements", "r²SCAN": -5.06, "HSE06": -5.18, "PBEsol": -5.02}, {"member": "HCl", "note": "2p3/2 of Cl, bonded to Al of the surface; counted from free HCl's Cl bonded to H; its sort is unchecked against measurements", "r²SCAN": -4.02, "HSE06": -4.07, "PBEsol": -3.96}, {"member": "HBr", "note": "3d5/2 of Br, bonded to Al of the surface; counted from free HBr's Br bonded to H; its sort is unchecked against measurements", "r²SCAN": -3.72, "HSE06": -3.76, "PBEsol": -3.65}], "agreement": {"margin": 0.1, "all methods": {"on_each_member's_sign": {"agree": 3, "disagree": 0}, "on_each_pair's_order": {"agree": 3, "disagree": 0}}, "HSE06 against r²SCAN": {"on_each_member's_sign": {"agree": 3, "disagree": 0}, "on_each_pair's_order": {"agree": 3, "disagree": 0}, "mean_difference": -0.07, "mean_absolute_difference_as_percent_of_the_mean_size": 1.6, "mean_absolute_difference_in_changes_between_members_as_percent_of_their_mean_size": 6.0}, "PBEsol against r²SCAN": {"on_each_member's_sign": {"agree": 3, "disagree": 0}, "on_each_pair's_order": {"agree": 3, "disagree": 0}, "mean_difference": 0.0567, "mean_absolute_difference_as_percent_of_the_mean_size": 1.3, "mean_absolute_difference_in_changes_between_members_as_percent_of_their_mean_size": 2.2}}}, {"quantity": "shift from the substrate's own line, of a surface atom that the species has changed, in eV", "methods_and_checks": ["Plane-wave PAW DFT in VASP 6.6.1, as the difference of total energies with and without a core hole, corrected on a surface for the hole's periodic images. Each functional takes the same structure, which r²SCAN+rVV10 in our DFT code relaxed, mostly from a learned potential's proposal. Each element's binding energies are tied to one measured line, so the functionals' agreement on their size shows little, and it's their changes between members that test them. The runs have a frozen core, and on our test molecules r²SCAN's 2p shifts of Al, Si, P and S were on average 6 to 7% larger than all-electron PySCF's, by up to 0.6 eV, and some metals' were off by as large a share or more. A small shift whose initial- and final-state parts nearly cancel can be off by a larger one. A member with unlike atoms of an element gives the sort that its note names. Unless the quantity names an element, that atom can be of another element from one member to the next, as the one that binds comes first. Outside metals each face has its own zero, its vacuum level, so a change of binding energy between faces includes that of their potentials, and spectra wouldn't show it as it stands. Members can differ in their site and coverage, and their own records have the known errors."], "members": [{"member": "HF", "note": "2p3/2 of surface Al bonded to 3 N, and to F of the species; its sort is unchecked against measurements", "r²SCAN": 0.66, "HSE06": 0.69, "PBEsol": 0.61}, {"member": "HCl", "note": "2p3/2 of surface Al bonded to 3 N, and to Cl of the species; its sort is unchecked against measurements", "r²SCAN": 0.8, "HSE06": 0.83, "PBEsol": 0.75}, {"member": "HBr", "note": "2p3/2 of surface Al bonded to 3 N, and to Br of the species; its sort is unchecked against measurements", "r²SCAN": 0.79, "HSE06": 0.81, "PBEsol": 0.73}], "agreement": {"margin": 0.1, "all methods": {"on_each_member's_sign": {"agree": 3, "disagree": 0}, "on_each_pair's_order": {"agree": 2, "disagree": 0, "too_close_to_tell": 1}}, "HSE06 against r²SCAN": {"on_each_member's_sign": {"agree": 3, "disagree": 0}, "on_each_pair's_order": {"agree": 2, "disagree": 0, "too_close_to_tell": 1}, "mean_difference": 0.0267, "mean_absolute_difference_as_percent_of_the_mean_size": 3.6, "mean_absolute_difference_in_changes_between_members_as_percent_of_their_mean_size": null}, "PBEsol against r²SCAN": {"on_each_member's_sign": {"agree": 3, "disagree": 0}, "on_each_pair's_order": {"agree": 2, "disagree": 0, "too_close_to_tell": 1}, "mean_difference": -0.0533, "mean_absolute_difference_as_percent_of_the_mean_size": 7.1, "mean_absolute_difference_in_changes_between_members_as_percent_of_their_mean_size": null}}}]}